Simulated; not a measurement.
{"formula": "Li4SnGeO6", "space_group": "C2", "property": "electric field gradients and quadrupole couplings", "method": {"name": "r²SCAN", "program": "dft", "known_error": "In our tests on 74 crystals, 83 quadrupole couplings of various elements lay typically 10% from the measured ones, and within 25% four times in five, though small ones can be far off."}, "notes": ["The gradients are for atoms at rest. Vzz is the tensor's principal value of largest size. A coupling is the size of eQVzz/h, for the isotope's tabulated quadrupole moment Q (Stone, IAEA, INDC(NDS)-0833, 2021). A site's number counts its element's sites in the structure's order.", "Spin–orbit coupling is left out, which can move the gradients at and beside Sn. In our tests it moved some heavy elements' by next to nothing, and Bi's in Bi₂Se₃ by over half.", "The remaining notes are on the crystal's structure and ground state.", "The gap in r²SCAN is typically 20 to 30% too narrow, by our tests."], "caution": "Some of these results are doubtful; see the notes after them.", "values": {"sites": {"Li1": {"Vzz_1e21_V_per_m2": 0.068, "asymmetry": 0.58, "Vzz_axis": "at 44° to its shortest bond (to O)", "isotope": "7Li", "quadrupole_coupling_size_MHz": 0.065, "highest_NQR_line_MHz": 0.035}, "Li2": {"Vzz_1e21_V_per_m2": -0.129, "asymmetry": 0.24, "Vzz_axis": "towards a neighbouring O", "isotope": "7Li", "quadrupole_coupling_size_MHz": 0.125, "highest_NQR_line_MHz": 0.063}, "Li3": {"Vzz_1e21_V_per_m2": 0.139, "asymmetry": 0.33, "Vzz_axis": "towards a neighbouring O", "isotope": "7Li", "quadrupole_coupling_size_MHz": 0.134, "highest_NQR_line_MHz": 0.068}, "Li4": {"Vzz_1e21_V_per_m2": 0.018, "asymmetry": 0.95, "Vzz_axis": "at 67° to its shortest bond (to O)", "isotope": "7Li", "quadrupole_coupling_size_MHz": 0.017, "highest_NQR_line_MHz": 0.01}, "Sn": {"Vzz_1e21_V_per_m2": 4.35, "asymmetry": 0.16}, "Ge": {"Vzz_1e21_V_per_m2": -0.75, "asymmetry": 0.93, "isotope": "73Ge", "quadrupole_coupling_size_MHz": 3.57, "highest_NQR_line_MHz": 0.55}, "O1": {"Vzz_1e21_V_per_m2": -6.37, "asymmetry": 0.69, "isotope": "17O", "quadrupole_coupling_size_MHz": 3.95, "highest_NQR_line_MHz": 1.1}, "O2": {"Vzz_1e21_V_per_m2": -6.27, "asymmetry": 0.81, "isotope": "17O", "quadrupole_coupling_size_MHz": 3.88, "highest_NQR_line_MHz": 1.06}, "O3": {"Vzz_1e21_V_per_m2": -6.33, "asymmetry": 0.77, "isotope": "17O", "quadrupole_coupling_size_MHz": 3.92, "highest_NQR_line_MHz": 1.08}}}, "structure": {"cell": {"a": 5.123, "b": 8.912, "c": 5.112, "beta": 109.08}, "sites": [["Li", "2a", 0, 0, 0], ["Li", "2a", 0, 0.3119, 0], ["Li", "2a", 0, 0.6787, 0], ["Li", "2b", 0, 0.8334, 0.5], ["Sn", "2b", 0, 0.4992, 0.5], ["Ge", "2b", 0, 0.1655, 0.5], ["O", "4c", 0.2184, 0.3226, 0.73], ["O", "4c", 0.2326, 0.1606, 0.2743], ["O", "4c", 0.2366, 0.0174, 0.7284]], "relaxed_in": "r²SCAN", "starting_structure": "a calculated one from the Open Quantum Materials Database"}, "ground_state": {"method": "r²SCAN", "program": "dft", "energy_above_hull_meV_per_atom": 11, "magnetic_order": "none"}, "notes_on_the_results": {"notes": ["Where the asymmetry is near 1, Vzz's sign and axis say little."]}, "run_times": {"this_property": ["r²SCAN single point with electric field gradients (12 atoms, 360 k-points): 20 s on 4 vCPUs (Intel Xeon)."]}}